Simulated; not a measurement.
{"formula": "La2PdAl3", "space_group": "P6_3/mmc", "property": "electric field gradients and quadrupole couplings", "method": {"name": "r²SCAN", "program": "our DFT code", "known_error": "In our tests on 74 crystals, 83 quadrupole couplings of various elements lay typically 10% from the measured ones, and within 25% four times in five, though small ones can be far off."}, "notes": ["The gradients are for atoms at rest. Vzz is the tensor's principal value of largest size. A coupling is the size of eQVzz/h, for the isotope's tabulated quadrupole moment Q (Stone, IAEA, INDC(NDS)-0833, 2021).", "The gradient at Pd is what is left of large parts that cancel. In our repeats of gradients over 0.3 × 10²¹ V/m² that passed our other checks, our DFT code's and VASP's sizes differed by over a quarter at 3 of 36 sites of Pd and 12 of 55 of Pt."], "caution": "Some of these results are doubtful; see the notes after them.", "structure": {"cell": {"a": 5.824, "c": 8.788}, "sites": [["La", "4f", "1/3", "2/3", 0.0704], ["Pd", "2a", 0, 0, 0], ["Al", "6h", 0.8397, 0.6794, 0.25]], "relaxed_in": "r²SCAN", "starting_structure": "a calculated one from the Alexandria database"}, "values": {"sites": {"La": {"Vzz_1e21_V_per_m2": 16.9, "asymmetry": 0.0, "isotope": "139La", "quadrupole_coupling_size_MHz": 84.1, "highest_NQR_line_MHz": 18.0}, "Pd": {"Vzz_1e21_V_per_m2": -0.91, "asymmetry": 0.0, "isotope": "105Pd", "quadrupole_coupling_size_MHz": 14.5, "highest_NQR_line_MHz": 4.34}, "Al": {"Vzz_1e21_V_per_m2": 1.53, "asymmetry": 0.56, "Vzz_axis": "at right angles to c", "isotope": "27Al", "quadrupole_coupling_size_MHz": 5.43, "highest_NQR_line_MHz": 1.54}}}, "ground_state": {"method": "r²SCAN", "program": "our DFT code", "energy_above_hull_meV_per_atom": 15, "magnetic_order": "none"}, "notes_on_the_results": {"notes": ["By Löwdin's projections, Al's p orbital along the axis of Vzz holds 0.66 electrons, and the two across it 0.78 each on average. These counts move charge from anions to cations, so they compare only between sites with like neighbours, and to about 0.03 electron. In our tests an imbalance of under 0.2 electron followed the gradient poorly.", "At La and Pd, a coarser mesh of k-points may change the gradient by up to a quarter, or by 0.04 × 10²¹ V/m² where it is small."]}, "run_times": {"this_property": ["Our DFT code, r²SCAN single point with electric field gradients (12 atoms, 968 k-points): 12 s on 16 vCPUs (AMD EPYC).", "Our DFT code, r²SCAN single point with electric field gradients (12 atoms, 486 k-points): 14 s on 4 vCPUs (AMD EPYC).", "Our DFT code, r²SCAN single point (12 atoms, 486 k-points): 29 s on 4 vCPUs (AMD EPYC).", "Together these used 6.1 vCPU-minutes."]}}